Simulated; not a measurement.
{"series": "X–H + H in a bond of the channel → bare X + H₂, in a cell of charge +1 (X is the site's own atom), at the dangling bond that H123 leaves in a stack of SiO₂ on Si(110), and in stacks of the same bonding, by the channel's share of Ge", "what_changes": "the channel's share of Ge", "about": "These values are gathered from the members' own records, and the series may have further members that aren't given here. A pair of members is compared in the methods that have both. The methods disagree on it if two put it in opposite orders, each by more than any stated margin, and it's otherwise too close to tell if one is within that margin. Signs are counted likewise. A percentage is null where the mean size is within the margin. Agreement between methods doesn't show that they're right.", "quantities": [{"quantity": "the barrier from the start, in eV", "methods_and_checks": [{"for": ["0%: a dangling bond on Si, backed by two O and one Si, with Si"], "about": "Plane-wave PAW DFT, with waves that fade out about a cutoff of 510 eV and end at 561, the one k-point (¼, ¼, ¼) and 0.01 eV of Gaussian smearing. A learned potential proposed each route, and r²SCAN and HSE06 each relaxed its ends and its elastic band, unless a member's note says otherwise. The other hybrids are single points on HSE06's path, and the other functionals on r²SCAN's. Each member has its own lowest route, so the partner atoms can differ, as well as what the series changes. A route has a start and an end. Each is this route's own local minimum, with the reactants or the products side by side, and their lowest form can lie well under it. A site alone was relaxed once from the clean stack's structure, with no search for lower forms. Against 10 measured activation energies of H₂'s reaction with dangling bonds and of the H's loss, with zero-point terms, HSE06 was 0.35 eV off on average (16% of their size). That missed our marks, but beat predicting no change between like cases. The others' mean misses were: HISS 0.36 eV (17%), r²SCAN 0.39 eV (18%). At the Si and Ge of a channel, its barriers counted from H₂ in the gas were on average 0.33 eV too low (21%), and its energies to free an H atom 0.48 eV too high (18%). Some of the measured barriers count from H₂ dissolved in the oxide, which could move that first error by 0.1 eV (6%) either way. Those are all in Si, SiGe, SiC or SiO₂, and no other material's, passivant's or step's energy was checked. For SiO₂ on Si(110), the HSE06 barrier for holes from Si into amorphous SiO₂, as a mean over its interfaces, is 0.91 eV (20%) under the median of 4 laboratories' measurements. For SiO₂ on Si(110), the HSE06 barrier for electrons from the valence edge of Si into amorphous SiO₂, as a mean over its interfaces, is 0.33 eV (8%) under the median of 2 laboratories' measurements."}, {"for": ["25%: a dangling bond on Si, backed by two O and one Si, with Si₀.₇₅Ge₀.₂₅"], "about": "Plane-wave PAW DFT, with waves that fade out about a cutoff of 510 eV and end at 561, the one k-point (¼, ¼, ¼) and 0.01 eV of Gaussian smearing. A learned potential proposed each route, and r²SCAN and HSE06 each relaxed its ends and its elastic band, unless a member's note says otherwise. The other hybrids are single points on HSE06's path, and the other functionals on r²SCAN's. Each member has its own lowest route, so the partner atoms can differ, as well as what the series changes. A route has a start and an end. Each is this route's own local minimum, with the reactants or the products side by side, and their lowest form can lie well under it. A site alone was relaxed once from the clean stack's structure, with no search for lower forms. Against 10 measured activation energies of H₂'s reaction with dangling bonds and of the H's loss, with zero-point terms, HSE06 was 0.35 eV off on average (16% of their size). That missed our marks, but beat predicting no change between like cases. The others' mean misses were: HISS 0.36 eV (17%), r²SCAN 0.39 eV (18%). At the Si and Ge of a channel, its barriers counted from H₂ in the gas were on average 0.33 eV too low (21%), and its energies to free an H atom 0.48 eV too high (18%). Some of the measured barriers count from H₂ dissolved in the oxide, which could move that first error by 0.1 eV (6%) either way. Those are all in Si, SiGe, SiC or SiO₂, and no other material's, passivant's or step's energy was checked."}], "members": [{"member": "0%: a dangling bond on Si, backed by two O and one Si, with Si", "HSE06": 1.45, "HISS": 1.64, "r²SCAN": 1.41}, {"member": "25%: a dangling bond on Si, backed by two O and one Si, with Si₀.₇₅Ge₀.₂₅", "HSE06": 1.43, "HISS": 1.61, "r²SCAN": 1.38}], "agreement": {"margin": 0.05, "all methods": {"on_each_member's_sign": {"agree": 2, "disagree": 0}, "on_each_pair's_order": {"agree": 0, "disagree": 0, "too_close_to_tell": 1}}, "HISS against HSE06": {"on_each_member's_sign": {"agree": 2, "disagree": 0}, "on_each_pair's_order": {"agree": 0, "disagree": 0, "too_close_to_tell": 1}, "mean_difference": 0.185, "mean_absolute_difference_as_percent_of_the_mean_size": 12.8, "mean_absolute_difference_in_changes_between_members_as_percent_of_their_mean_size": null}, "r²SCAN against HSE06": {"on_each_member's_sign": {"agree": 2, "disagree": 0}, "on_each_pair's_order": {"agree": 0, "disagree": 0, "too_close_to_tell": 1}, "mean_difference": -0.045, "mean_absolute_difference_as_percent_of_the_mean_size": 3.1, "mean_absolute_difference_in_changes_between_members_as_percent_of_their_mean_size": null}}}, {"quantity": "the reverse barrier, in eV", "methods_and_checks": [{"for": ["0%: a dangling bond on Si, backed by two O and one Si, with Si"], "about": "Plane-wave PAW DFT, with waves that fade out about a cutoff of 510 eV and end at 561, the one k-point (¼, ¼, ¼) and 0.01 eV of Gaussian smearing. A learned potential proposed each route, and r²SCAN and HSE06 each relaxed its ends and its elastic band, unless a member's note says otherwise. The other hybrids are single points on HSE06's path, and the other functionals on r²SCAN's. Each member has its own lowest route, so the partner atoms can differ, as well as what the series changes. A route has a start and an end. Each is this route's own local minimum, with the reactants or the products side by side, and their lowest form can lie well under it. A site alone was relaxed once from the clean stack's structure, with no search for lower forms. Against 10 measured activation energies of H₂'s reaction with dangling bonds and of the H's loss, with zero-point terms, HSE06 was 0.35 eV off on average (16% of their size). That missed our marks, but beat predicting no change between like cases. The others' mean misses were: HISS 0.36 eV (17%), r²SCAN 0.39 eV (18%). At the Si and Ge of a channel, its barriers counted from H₂ in the gas were on average 0.33 eV too low (21%), and its energies to free an H atom 0.48 eV too high (18%). Some of the measured barriers count from H₂ dissolved in the oxide, which could move that first error by 0.1 eV (6%) either way. Those are all in Si, SiGe, SiC or SiO₂, and no other material's, passivant's or step's energy was checked. For SiO₂ on Si(110), the HSE06 barrier for holes from Si into amorphous SiO₂, as a mean over its interfaces, is 0.91 eV (20%) under the median of 4 laboratories' measurements. For SiO₂ on Si(110), the HSE06 barrier for electrons from the valence edge of Si into amorphous SiO₂, as a mean over its interfaces, is 0.33 eV (8%) under the median of 2 laboratories' measurements."}, {"for": ["25%: a dangling bond on Si, backed by two O and one Si, with Si₀.₇₅Ge₀.₂₅"], "about": "Plane-wave PAW DFT, with waves that fade out about a cutoff of 510 eV and end at 561, the one k-point (¼, ¼, ¼) and 0.01 eV of Gaussian smearing. A learned potential proposed each route, and r²SCAN and HSE06 each relaxed its ends and its elastic band, unless a member's note says otherwise. The other hybrids are single points on HSE06's path, and the other functionals on r²SCAN's. Each member has its own lowest route, so the partner atoms can differ, as well as what the series changes. A route has a start and an end. Each is this route's own local minimum, with the reactants or the products side by side, and their lowest form can lie well under it. A site alone was relaxed once from the clean stack's structure, with no search for lower forms. Against 10 measured activation energies of H₂'s reaction with dangling bonds and of the H's loss, with zero-point terms, HSE06 was 0.35 eV off on average (16% of their size). That missed our marks, but beat predicting no change between like cases. The others' mean misses were: HISS 0.36 eV (17%), r²SCAN 0.39 eV (18%). At the Si and Ge of a channel, its barriers counted from H₂ in the gas were on average 0.33 eV too low (21%), and its energies to free an H atom 0.48 eV too high (18%). Some of the measured barriers count from H₂ dissolved in the oxide, which could move that first error by 0.1 eV (6%) either way. Those are all in Si, SiGe, SiC or SiO₂, and no other material's, passivant's or step's energy was checked."}], "members": [{"member": "0%: a dangling bond on Si, backed by two O and one Si, with Si", "HSE06": 1.24, "HISS": 1.38, "r²SCAN": 1.17}, {"member": "25%: a dangling bond on Si, backed by two O and one Si, with Si₀.₇₅Ge₀.₂₅", "HSE06": 1.21, "HISS": 1.36, "r²SCAN": 1.14}], "agreement": {"margin": 0.05, "all methods": {"on_each_member's_sign": {"agree": 2, "disagree": 0}, "on_each_pair's_order": {"agree": 0, "disagree": 0, "too_close_to_tell": 1}}, "HISS against HSE06": {"on_each_member's_sign": {"agree": 2, "disagree": 0}, "on_each_pair's_order": {"agree": 0, "disagree": 0, "too_close_to_tell": 1}, "mean_difference": 0.145, "mean_absolute_difference_as_percent_of_the_mean_size": 11.8, "mean_absolute_difference_in_changes_between_members_as_percent_of_their_mean_size": null}, "r²SCAN against HSE06": {"on_each_member's_sign": {"agree": 2, "disagree": 0}, "on_each_pair's_order": {"agree": 0, "disagree": 0, "too_close_to_tell": 1}, "mean_difference": -0.07, "mean_absolute_difference_as_percent_of_the_mean_size": 5.7, "mean_absolute_difference_in_changes_between_members_as_percent_of_their_mean_size": null}}}, {"quantity": "the reaction energy, in eV", "methods_and_checks": [{"for": ["0%: a dangling bond on Si, backed by two O and one Si, with Si"], "about": "Plane-wave PAW DFT, with waves that fade out about a cutoff of 510 eV and end at 561, the one k-point (¼, ¼, ¼) and 0.01 eV of Gaussian smearing. A learned potential proposed each route, and r²SCAN and HSE06 each relaxed its ends and its elastic band, unless a member's note says otherwise. The other hybrids are single points on HSE06's path, and the other functionals on r²SCAN's. Each member has its own lowest route, so the partner atoms can differ, as well as what the series changes. A route has a start and an end. Each is this route's own local minimum, with the reactants or the products side by side, and their lowest form can lie well under it. A site alone was relaxed once from the clean stack's structure, with no search for lower forms. Against 10 measured activation energies of H₂'s reaction with dangling bonds and of the H's loss, with zero-point terms, HSE06 was 0.35 eV off on average (16% of their size). That missed our marks, but beat predicting no change between like cases. The others' mean misses were: HISS 0.36 eV (17%), r²SCAN 0.39 eV (18%). At the Si and Ge of a channel, its barriers counted from H₂ in the gas were on average 0.33 eV too low (21%), and its energies to free an H atom 0.48 eV too high (18%). Some of the measured barriers count from H₂ dissolved in the oxide, which could move that first error by 0.1 eV (6%) either way. Those are all in Si, SiGe, SiC or SiO₂, and no other material's, passivant's or step's energy was checked. For SiO₂ on Si(110), the HSE06 barrier for holes from Si into amorphous SiO₂, as a mean over its interfaces, is 0.91 eV (20%) under the median of 4 laboratories' measurements. For SiO₂ on Si(110), the HSE06 barrier for electrons from the valence edge of Si into amorphous SiO₂, as a mean over its interfaces, is 0.33 eV (8%) under the median of 2 laboratories' measurements."}, {"for": ["25%: a dangling bond on Si, backed by two O and one Si, with Si₀.₇₅Ge₀.₂₅"], "about": "Plane-wave PAW DFT, with waves that fade out about a cutoff of 510 eV and end at 561, the one k-point (¼, ¼, ¼) and 0.01 eV of Gaussian smearing. A learned potential proposed each route, and r²SCAN and HSE06 each relaxed its ends and its elastic band, unless a member's note says otherwise. The other hybrids are single points on HSE06's path, and the other functionals on r²SCAN's. Each member has its own lowest route, so the partner atoms can differ, as well as what the series changes. A route has a start and an end. Each is this route's own local minimum, with the reactants or the products side by side, and their lowest form can lie well under it. A site alone was relaxed once from the clean stack's structure, with no search for lower forms. Against 10 measured activation energies of H₂'s reaction with dangling bonds and of the H's loss, with zero-point terms, HSE06 was 0.35 eV off on average (16% of their size). That missed our marks, but beat predicting no change between like cases. The others' mean misses were: HISS 0.36 eV (17%), r²SCAN 0.39 eV (18%). At the Si and Ge of a channel, its barriers counted from H₂ in the gas were on average 0.33 eV too low (21%), and its energies to free an H atom 0.48 eV too high (18%). Some of the measured barriers count from H₂ dissolved in the oxide, which could move that first error by 0.1 eV (6%) either way. Those are all in Si, SiGe, SiC or SiO₂, and no other material's, passivant's or step's energy was checked."}], "members": [{"member": "0%: a dangling bond on Si, backed by two O and one Si, with Si", "HSE06": 0.22, "HISS": 0.26, "r²SCAN": 0.24}, {"member": "25%: a dangling bond on Si, backed by two O and one Si, with Si₀.₇₅Ge₀.₂₅", "HSE06": 0.21, "HISS": 0.25, "r²SCAN": 0.24}], "agreement": {"margin": 0.05, "all methods": {"on_each_member's_sign": {"agree": 2, "disagree": 0}, "on_each_pair's_order": {"agree": 0, "disagree": 0, "too_close_to_tell": 1}}, "HISS against HSE06": {"on_each_member's_sign": {"agree": 2, "disagree": 0}, "on_each_pair's_order": {"agree": 0, "disagree": 0, "too_close_to_tell": 1}, "mean_difference": 0.04, "mean_absolute_difference_as_percent_of_the_mean_size": 18.6, "mean_absolute_difference_in_changes_between_members_as_percent_of_their_mean_size": null}, "r²SCAN against HSE06": {"on_each_member's_sign": {"agree": 2, "disagree": 0}, "on_each_pair's_order": {"agree": 0, "disagree": 0, "too_close_to_tell": 1}, "mean_difference": 0.025, "mean_absolute_difference_as_percent_of_the_mean_size": 11.6, "mean_absolute_difference_in_changes_between_members_as_percent_of_their_mean_size": null}}}]}